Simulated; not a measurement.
{"formula": "Ce6OsBr10", "space_group": "P-1", "property": "Bader charges", "method": {"name": "r²SCAN+U (U = 1 eV on Ce), with Bader's analysis of the density", "program": "our DFT code", "known_error": "In our tests on over 100 crystals, our DFT code's and VASP's mean charges of an element differed by 0.01 e in the median, and by about 0.3 e at most, in perchlorates, where our DFT code's match a calculation with all the electrons."}, "notes": ["Sites are numbered by element in the order of the structure's list, and are given only where an element's atoms differ by 0.05 e or more.", "A Bader charge is not an oxidation state: in a salt it's usually smaller, and in an alloy it also counts how the atoms share the space.", "Our own script averages the atoms' charges, and gives any maximum of the density on a bond between two like atoms of a non-metal or metalloid to those atoms.", "The values leave out spin–orbit coupling.", "The remaining notes are on the crystal's structure and ground state.", "In our tests on UO₂, CeO₂ and CeF₃, the gap in r²SCAN+U was about 1 to 3 eV too narrow (against the measured gaps in Chen and Kaltsoyannis, J. Phys. Chem. C 126, 11426, 2022; Lukens et al., Chemical Science, 2023; and Itoh et al., Journal of Luminescence, 2009).", "r²SCAN+U can choose the wrong magnetic order, or give one to a crystal that really has none."], "caution": "The crystal's structure or ground state is in some doubt; see the notes after the results.", "values": {"mean_charges_e": {"Ce": 1.63, "Os": -2.48, "Br": -0.73}, "charges_of_unlike_sites_e": {"Ce1": 1.61, "Ce2": 1.58, "Ce3": 1.71, "Br1": -0.74, "Br2": -0.73, "Br3": -0.73, "Br4": -0.7, "Br5": -0.76}, "mean_basin_volumes_Å3": {"Ce": 23.2, "Os": 36.6, "Br": 41.9}}, "structure": {"cell": {"a": 7.762, "b": 9.519, "c": 9.509, "alpha": 109.54, "beta": 97.29, "gamma": 106.93}, "sites": [["Ce", "2i", 0.0257, 0.7007, 0.9025], ["Ce", "2i", 0.1272, 0.0485, 0.7581], ["Ce", "2i", 0.3812, 0.1519, 0.1994], ["Os", "1a", 0, 0, 0], ["Br", "2i", 0.0904, 0.3712, 0.8295], ["Br", "2i", 0.1925, 0.7348, 0.6392], ["Br", "2i", 0.2551, 0.0839, 0.4614], ["Br", "2i", 0.3648, 0.4701, 0.2826], ["Br", "2i", 0.45, 0.8251, 0.0782]], "relaxed_in": "r²SCAN+U (U = 1 eV on Ce)", "starting_structure": "a guess, made by putting other elements into another crystal's structure, and relaxing or resizing it with learned potentials"}, "ground_state": {"method": "r²SCAN+U", "program": "our DFT code", "energy_above_hull_meV_per_atom": 0, "magnetic_order": "antiferromagnetic", "kind_of_order_is_decided_in_this_method": false}, "notes_on_the_results": {"notes": ["The basins leave out 3% of the cell, where the density is under 0.001 electrons per bohr³.", "The remaining notes are on the crystal's structure and ground state.", "The magnetic order is undecided, since the lowest states are too close to rank with confidence.", "The gap depends on the order: in r²SCAN+U and on the same k-points, another state, with a net moment of 8.0 μB per formula unit, has a gap that is 0.13 eV narrower."]}, "run_times": {"this_property": ["Our DFT code, r²SCAN+U single point with Bader charges (34 atoms, 48 k-points, spin-polarised): 12 min on 16 vCPUs (Intel Xeon)."]}}